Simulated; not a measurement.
{"material": "amorphous SiO₂/largely crystalline HfO₂ with an oxide layer of 50% Ca and 50% Na", "family": "dipole layers between amorphous silica and largely crystalline hafnia", "design": {"dopant": "Na", "codopant": "Ca", "share": 50}, "added_cations_1e14_per_cm2": {"Ca": 3.63, "Na": 3.63}, "method": "Learned potentials made this structure. NEP89 quenched the two films, and PET-MAD relaxed them, and then, with every mass set to 25 u, melted the middle of the stack at 5000 K, held it at 3200 K for 4.5 ps, cooled it to 1400 K in 9 ps and then to 100 K, and relaxed it. r²SCAN at 500 eV (PAW, Γ point, dipole correction) then relaxed it for up to 12 steps, towards 0.12 eV/Å. Atoms tagged 0 stayed where the potentials put them, and those tagged 2 moved as one body. The undoped stacks' and crystalline oxides' values were calculated beforehand in the DFT code, with the same PAW files. A threshold shift is the vacuum step of a blank, which is the same stack with a layer of HfO₂, less this stack's.", "check_against_measurements": "This method missed its check: for six elements, differences between mean shifts were 0.32 V off, where 0.25 was allowed and predicting no change gives 0.44. That supports a large change's direction, and not its size. The other quantities are unchecked. No measured shift was compared for Ca. No measured shift was compared for Na.", "limits": "There is no silicon channel, gate metal or fixed charge, and the layer was put at the interface by hand. The potentials have no explicit long-range electrostatics. PET-MAD's energies favour large dipoles more than r²SCAN's do, so it probably exaggerates differences between layers. The slab's free faces can set its gap. The melt's height is fixed by an assumed volume for each oxide, which the added thickness mostly repeats.", "note": "This is one small glass. Its step scatters from glass to glass by 0.6 to 1.2 V, depending on the layer, so only the mean of many is a prediction. A state's shares are as the DFT code divides it among the atoms, and another division would give other shares.", "zero_of_the_shifts": "The blank only adds HfO₂ to HfO₂, which should shift nothing, yet its vacuum step lies 0.26 ± 0.05 V from that of the stack with no layer, for an unknown cause. So the zero of these shifts is unsure by about that much, and those from the blank were mostly more negative than the measured ones.", "threshold_shift_of_all_cells_V": {"mean": -1.185, "standard_error": 0.087, "cells": 128, "mean_from_the_stack_with_no_layer": -0.92}, "r2SCAN": {"vacuum_step_hafnia_less_silica_eV": -0.008, "slab_gap_eV": 3.966, "highest_filled_state_shares": {"Si": 0.0, "O": 0.94, "Hf": 0.05, "Ca": 0.0, "Na": 0.0}, "lowest_empty_state_shares": {"Si": 0.07, "O": 0.55, "Hf": 0.12, "Ca": 0.09, "Na": 0.17}, "threshold_shift_V": -1.518, "largest_force_left_eV_per_angstrom": 0.407, "dopants": {"Ca": {"effective_coordination_number": 4.7, "oxygen_bond_angstrom": 2.286, "share_of_its_oxygens_on_Si": 0.47, "share_of_its_oxygens_on_Hf": 0.6}, "Na": {"effective_coordination_number": 3.64, "oxygen_bond_angstrom": 2.325, "share_of_its_oxygens_on_Si": 0.69, "share_of_its_oxygens_on_Hf": 0.38}}, "Si_O_Si_bridges": 44, "oxygens_on_one_Si": 8, "O_O_bonds": 0}, "structure_from_the_learned_potentials": {"cell_angstrom": [10.5, 10.5, 28.0], "elements": "Si Si O O Si O Si O Si Si O O O O O O Si O O Si O O Si O O O O O Si O O O O Si O O Si Si O O Si O Si Si O O Si Si O O O O O O Si O O O O O O O Si O O Si O Si Si O O Si O O O Hf Hf O Hf Hf O Hf Hf O O O O O O Hf O O O O O O O O O Hf Hf O O O Hf Hf O O O Hf O O O O Hf O Hf O O Hf Hf O Hf Hf Hf Hf O O O O O Hf O Hf O O O O O Hf O O O Hf O O O Ca Na O Na O Na Ca Ca O Na Ca", "tags": "10101111000111100010000110110000000110011110001110101001110001100001000111221222111212212211122122212112111212222121112212112121112222112121112211111111111111", "positions_angstrom": [[10.229, 5.046, 10.963], [3.743, 7.962, 6.204], [8.632, 5.207, 14.577], [6.683, 7.696, 8.099], [8.438, 5.8, 13.1], [1.308, 7.863, 9.56], [5.091, 9.562, 12.144], [2.743, 5.693, 9.352], [7.82, 4.75, 7.257], [2.595, 2.684, 7.534], [5.491, 1.182, 6.371], [1.923, 0.554, 12.954], [4.266, 6.125, 12.622], [3.483, 9.096, 12.08], [5.641, 9.934, 10.634], [7.615, 5.301, 8.776], [2.109, 6.927, 8.514], [10.08, 1.79, 8.37], [6.062, 6.625, 10.532], [6.416, 6.373, 8.984], [4.412, 10.348, 8.333], [3.906, 3.559, 7.853], [4.159, 0.345, 6.796], [5.418, 0.069, 13.312], [5.904, 8.191, 12.568], [9.396, 4.462, 7.094], [5.032, 3.01, 12.704], [4.229, 1.495, 10.535], [6.806, 7.455, 6.488], [1.114, 6.364, 7.382], [6.284, 1.548, 8.867], [2.072, 2.208, 8.97], [2.573, 7.153, 5.352], [4.028, 4.717, 8.974], [5.128, 5.672, 8.321], [0.033, 3.824, 9.929], [10.126, 7.829, 9.588], [6.64, 1.864, 7.302], [7.368, 5.939, 6.232], [2.546, 2.917, 12.05], [1.242, 1.931, 12.403], [9.816, 6.301, 9.972], [9.892, 8.657, 12.469], [9.496, 8.738, 6.56], [3.752, 9.564, 5.904], [1.523, 3.654, 6.86], [2.281, 9.509, 13.176], [0.541, 2.33, 9.568], [4.369, 4.075, 10.4], [0.493, 5.216, 5.164], [6.821, 5.805, 12.933], [6.892, 3.44, 7.024], [0.297, 2.538, 13.512], [9.544, 8.254, 8.121], [1.056, 6.641, 5.79], [0.903, 5.391, 11.962], [9.71, 8.782, 10.819], [0.531, 1.523, 10.967], [3.296, 7.754, 7.769], [2.926, 1.389, 6.643], [8.011, 1.134, 6.904], [9.338, 9.83, 13.337], [4.084, 2.832, 11.447], [10.473, 7.84, 5.607], [5.292, 7.533, 5.872], [9.605, 1.288, 6.876], [10.063, 10.273, 6.494], [5.159, 0.58, 9.587], [0.107, 3.94, 6.156], [7.954, 8.522, 6.017], [10.096, 2.412, 5.768], [5.697, 6.63, 12.128], [2.785, 9.335, 14.666], [8.651, 5.518, 18.701], [2.134, 4.069, 21.019], [8.853, 0.568, 22.401], [7.451, 2.224, 17.571], [4.852, 7.574, 20.825], [3.607, 0.57, 22.41], [6.268, 2.32, 21.3], [9.132, 7.244, 12.877], [2.051, 9.342, 17.638], [2.157, 2.16, 17.301], [10.104, 4.072, 20.814], [8.817, 9.203, 18.903], [10.103, 0.571, 20.818], [4.903, 2.323, 22.777], [3.574, 9.298, 19.024], [4.852, 0.574, 20.822], [1.02, 5.82, 21.3], [2.883, 2.567, 15.485], [5.692, 8.082, 16.967], [8.807, 2.259, 19.013], [10.102, 7.571, 20.815], [2.133, 7.572, 21.02], [5.908, 5.933, 19.201], [10.151, 2.323, 22.774], [7.711, 9.321, 22.824], [7.71, 5.816, 22.829], [7.267, 9.292, 17.563], [6.268, 9.32, 21.302], [8.952, 3.472, 16.814], [6.115, 2.285, 19.156], [2.46, 2.32, 22.836], [9.739, 7.347, 18.591], [9.94, 0.513, 18.697], [1.224, 3.934, 17.247], [2.461, 9.321, 22.835], [0.857, 9.507, 19.232], [3.605, 7.57, 22.412], [7.382, 0.57, 21.009], [4.853, 4.078, 20.825], [2.132, 0.57, 21.022], [3.342, 0.384, 17.118], [1.02, 2.32, 21.304], [3.71, 2.482, 18.533], [8.182, 5.453, 16.688], [8.239, 7.53, 17.022], [10.152, 9.316, 22.775], [8.856, 7.567, 22.401], [10.131, 4.002, 18.607], [7.709, 2.318, 22.823], [4.693, 0.565, 18.677], [4.637, 7.519, 18.559], [1.019, 9.319, 21.303], [1.776, 6.035, 17.112], [7.383, 4.07, 21.01], [2.234, 5.627, 15.232], [3.096, 7.658, 17.172], [0.787, 0.55, 17.088], [7.379, 7.568, 21.017], [3.605, 4.07, 22.411], [10.151, 5.818, 22.772], [8.856, 4.068, 22.399], [0.748, 5.828, 19.133], [0.826, 2.233, 19.129], [4.902, 5.821, 22.786], [6.09, 9.389, 19.177], [2.459, 5.821, 22.831], [5.01, 4.187, 18.673], [6.023, 0.623, 17.088], [6.42, 4.066, 17.117], [4.904, 9.323, 22.781], [6.265, 5.818, 21.308], [8.518, 0.471, 17.06], [1.06, 8.496, 12.687], [0.648, 7.88, 17.25], [2.418, 6.847, 11.622], [3.985, 7.483, 15.144], [3.598, 5.477, 18.132], [7.306, 9.404, 13.953], [8.893, 4.744, 11.909], [7.236, 3.09, 12.371], [0.289, 4.266, 14.968], [4.141, 0.749, 15.036], [10.162, 5.713, 16.713], [10.232, 0.573, 14.987], [3.543, 4.21, 14.06]]}, "structure_after_r2SCAN": {"cell_angstrom": [10.5, 10.5, 28.0], "elements": "Si Si O O Si O Si O Si Si O O O O O O Si O O Si O O Si O O O O O Si O O O O Si O O Si Si O O Si O Si Si O O Si Si O O O O O O Si O O O O O O O Si O O Si O Si Si O O Si O O O Hf Hf O Hf Hf O Hf Hf O O O O O O Hf O O O O O O O O O Hf Hf O O O Hf Hf O O O Hf O O O O Hf O Hf O O Hf Hf O Hf Hf Hf Hf O O O O O Hf O Hf O O O O O Hf O O O Hf O O O Ca Na O Na O Na Ca Ca O Na Ca", "tags": "10101111000111100010000110110000000110011110001110101001110001100001000111221222111212212211122122212112111212222121112212112121112222112121112211111111111111", "positions_angstrom": [[10.172, 5.083, 10.89], [3.743, 7.962, 6.204], [8.936, 5.459, 14.358], [6.683, 7.696, 8.099], [8.48, 5.957, 12.93], [1.35, 7.929, 9.509], [5.144, 9.566, 12.01], [2.718, 5.644, 9.304], [7.82, 4.75, 7.257], [2.595, 2.684, 7.534], [5.491, 1.182, 6.371], [1.915, 0.664, 12.991], [4.366, 5.984, 12.36], [3.516, 9.221, 12.072], [5.674, 9.816, 10.487], [7.615, 5.301, 8.776], [2.109, 6.927, 8.514], [10.08, 1.79, 8.37], [6.264, 6.684, 10.526], [6.416, 6.373, 8.984], [4.412, 10.348, 8.333], [3.906, 3.559, 7.853], [4.159, 0.345, 6.796], [5.72, 0.094, 13.044], [5.809, 8.168, 12.561], [9.396, 4.462, 7.094], [5.192, 3.015, 12.674], [4.329, 1.46, 10.604], [6.806, 7.455, 6.488], [1.114, 6.364, 7.382], [6.284, 1.548, 8.867], [2.072, 2.208, 8.97], [2.573, 7.153, 5.352], [4.028, 4.717, 8.974], [5.128, 5.672, 8.321], [0.022, 3.834, 9.909], [10.201, 7.899, 9.561], [6.64, 1.864, 7.302], [7.368, 5.939, 6.232], [2.61, 2.938, 11.885], [1.317, 2.012, 12.296], [9.884, 6.363, 9.914], [9.916, 8.844, 12.371], [9.496, 8.738, 6.56], [3.752, 9.564, 5.904], [1.523, 3.654, 6.86], [2.342, 9.642, 13.178], [0.549, 2.34, 9.553], [4.495, 4.039, 10.345], [0.493, 5.216, 5.164], [6.84, 5.934, 13.04], [6.892, 3.44, 7.024], [0.312, 2.683, 13.304], [9.544, 8.254, 8.121], [1.056, 6.641, 5.79], [0.702, 5.363, 12.061], [9.8, 8.928, 10.726], [0.554, 1.501, 10.92], [3.296, 7.754, 7.769], [2.926, 1.389, 6.643], [8.011, 1.134, 6.904], [9.295, 10.021, 13.193], [4.179, 2.864, 11.448], [10.473, 7.84, 5.607], [5.292, 7.533, 5.872], [9.605, 1.288, 6.876], [10.063, 10.273, 6.494], [5.175, 0.561, 9.574], [0.107, 3.94, 6.156], [7.954, 8.522, 6.017], [10.096, 2.412, 5.768], [5.756, 6.627, 12.047], [2.912, 9.373, 14.634], [9.255, 5.782, 18.327], [2.869, 4.339, 20.375], [9.589, 0.838, 21.757], [8.12, 2.469, 16.997], [5.588, 7.844, 20.182], [4.342, 0.84, 21.767], [7.003, 2.589, 20.656], [9.059, 7.447, 12.673], [2.727, 9.56, 16.917], [2.757, 2.417, 16.758], [10.84, 4.342, 20.171], [9.533, 9.48, 18.271], [10.839, 0.841, 20.175], [5.638, 2.593, 22.133], [4.271, 9.625, 18.368], [5.588, 0.844, 20.179], [1.756, 6.09, 20.657], [3.492, 2.87, 15.004], [6.35, 8.527, 16.223], [9.475, 2.491, 18.434], [10.837, 7.841, 20.172], [2.868, 7.842, 20.377], [6.442, 6.2, 18.422], [10.886, 2.592, 22.131], [8.446, 9.591, 22.181], [8.446, 6.086, 22.186], [8.012, 9.605, 16.934], [7.003, 9.59, 20.659], [9.488, 3.794, 16.3], [6.768, 2.561, 18.526], [3.196, 2.59, 22.192], [10.428, 7.578, 17.995], [10.655, 0.767, 18.097], [1.711, 4.137, 16.554], [3.197, 9.591, 22.191], [1.591, 9.778, 18.571], [4.341, 7.84, 21.768], [8.118, 0.84, 20.365], [5.588, 4.347, 20.181], [2.868, 0.84, 20.378], [3.998, 0.68, 16.496], [1.756, 2.59, 20.66], [4.309, 2.663, 18.053], [8.573, 5.715, 16.405], [8.805, 7.769, 16.54], [10.888, 9.586, 22.131], [9.592, 7.836, 21.758], [10.742, 4.27, 18.016], [8.445, 2.588, 22.18], [5.338, 0.863, 18.056], [5.439, 7.979, 17.958], [1.755, 9.589, 20.66], [2.355, 6.21, 16.513], [8.118, 4.34, 20.366], [2.569, 5.988, 14.529], [3.793, 7.731, 16.807], [1.431, 0.82, 16.477], [8.115, 7.838, 20.373], [4.341, 4.34, 21.768], [10.887, 6.087, 22.128], [9.591, 4.337, 21.756], [1.495, 6.061, 18.525], [1.501, 2.522, 18.522], [5.638, 6.091, 22.143], [6.806, 9.637, 18.518], [3.195, 6.091, 22.188], [5.563, 4.372, 18.006], [6.674, 0.947, 16.438], [6.95, 4.25, 16.469], [5.64, 9.592, 22.137], [7.001, 6.088, 20.664], [9.19, 0.761, 16.472], [1.061, 8.656, 12.734], [1.309, 8.094, 16.632], [2.307, 6.692, 12.396], [4.678, 8.003, 14.758], [4.199, 5.21, 16.894], [7.386, 9.186, 13.854], [8.721, 4.88, 11.688], [7.436, 2.886, 11.976], [0.576, 4.55, 14.472], [5.02, 1.348, 14.637], [10.655, 5.979, 16.388], [10.518, 0.79, 14.619], [4.445, 4.657, 14.31]]}, "run_times": ["melt and quench of 2 cells with the learned potential PET-MAD, 64 runs (158 atoms): 2,185 to 5,118 s each on 4 vCPUs (AMD EPYC, Intel Xeon).", "r²SCAN relaxation, 128 runs (158 atoms): 114 to 1,376 s each on 16 vCPUs (AMD EPYC, Intel Xeon).", "HSE06 single point, 4 runs (158 atoms): 381 to 628 s each on 16 vCPUs (AMD EPYC)."]}